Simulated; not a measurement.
{"formula": "C11H12ClN3O", "space_group": "P-1", "property": "spin–orbit splittings at the band edges", "method": {"name": "r²SCAN with spin–orbit coupling", "program": "dft", "known_error": "In our tests on 11 semiconductors with no atom heavier than tellurium, r²SCAN's split-off energies were typically 5% under the measured ones (in Carrier and Wei, arXiv:cond-mat/0403409), while its gaps are usually too narrow, and its spin splittings have had only one test against measurement (Sakano et al., arXiv:1205.3005)."}, "notes": ["The bands, and so the gap, were made self-consistent with spin–orbit coupling, with no atom moved.", "The crystal has an inversion, which with time reversal keeps every level twofold, so no band's spins are split.", "Coordinates of k are in the reciprocal axes of the conventional cell.", "The remaining notes are on the crystal's structure and ground state.", "In a crystal of molecules, the gap in r²SCAN+rVV10 was typically 35 to 45% narrower than by G₀W₀ in our tests."], "values": {"r²SCAN_gap_without_the_coupling_eV": 2.58, "r²SCAN_gap_with_the_coupling_eV": 2.58, "valence_top_at": "zone-boundary point k = (0.5, 0.5, 0)", "conduction_bottom_at": "zone-boundary point k = (0, 0.5, 0)", "valence_spin_splitting_meV": 0, "valence_spin_splitting_coefficient_α_eV_Å": 0, "conduction_spin_splitting_meV": 0, "conduction_spin_splitting_coefficient_α_eV_Å": 0}, "structure": {"cell": {"a": 7.353, "b": 9.016, "c": 8.856, "alpha": 72.01, "beta": 68.93, "gamma": 77.25}, "sites": [["C", "2i", 0.0029, 0.0602, 0.2821], ["C", "2i", 0.0275, 0.0967, 0.6855], ["C", "2i", 0.0705, 0.5309, 0.2028], ["C", "2i", 0.0784, 0.8128, 0.1993], ["C", "2i", 0.1297, 0.3209, 0.5819], ["C", "2i", 0.1348, 0.1254, 0.1324], ["C", "2i", 0.216, 0.8749, 0.0447], ["C", "2i", 0.2377, 0.0357, 0.0149], ["C", "2i", 0.3289, 0.7947, 0.9212], ["C", "2i", 0.4549, 0.871, 0.7735], ["C", "2i", 0.4713, 0.028, 0.7481], ["H", "2i", -0.0142, 0.4384, 0.2936], ["H", "2i", 0.0399, 0.5572, 0.0849], ["H", "2i", 0.0779, 0.8715, 0.6272], ["H", "2i", 0.1644, 0.2457, 0.1016], ["H", "2i", 0.2082, 0.42, 0.5034], ["H", "2i", 0.2273, 0.4938, 0.1827], ["H", "2i", 0.3193, 0.672, 0.9401], ["H", "2i", 0.3424, 0.6164, 0.5982], ["H", "2i", 0.3742, 0.6411, 0.4111], ["H", "2i", 0.3841, 0.2206, 0.8446], ["H", "2i", 0.432, 0.9036, 0.3639], ["H", "2i", 0.4552, 0.1881, 0.3229], ["O", "2i", 0.2948, 0.6837, 0.5067], ["N", "2i", 0.0104, 0.6691, 0.269], ["N", "2i", 0.1569, 0.1835, 0.5495], ["N", "2i", 0.3666, 0.1032, 0.866], ["Cl", "2i", 0.4319, 0.4457, 0.8025]], "relaxed_in": "r²SCAN+rVV10", "starting_structure": "a measured one from the Crystallography Open Database"}, "ground_state": {"method": "r²SCAN+rVV10", "program": "dft", "energy_above_hull_meV_per_atom": 171, "magnetic_order": "none"}, "notes_on_the_results": {"notes": ["Without the coupling, neither edge is a threefold level that lies clear of the other bands, so no split-off energy is given.", "The remaining notes are on the crystal's structure and ground state.", "Its volume ends 5% smaller than in the measured structure from which it began. The calculation leaves out thermal and zero-point expansion."]}, "run_times": {"this_property": ["r²SCAN single point, 2 runs (56 atoms): 8 s (3×3×3 k-mesh) and 15 s (80 k-points) on 16 vCPUs (AMD EPYC).", "r²SCAN single point with band energies, 2 runs (56 atoms, 3×3×3 k-mesh): 15 s (bands at 85 k-points) and 15 s (bands at 45 k-points) on 16 vCPUs (AMD EPYC).", "r²SCAN+SOC single point with band energies (56 atoms, 3×3×3 k-mesh, with a search for the band edges over many further k-points): 25 s on 16 vCPUs (AMD EPYC).", "Together these used 21 vCPU-minutes."]}}